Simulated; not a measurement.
{"kind": "the pinning of a ferroelectric domain wall by a point defect", "material": "HfO₂", "phase": "the polar orthorhombic phase (Pca2₁), with its long axis a, its polar and spacer layers of oxygen stacked along b, and its polar axis c. Its non-polar parent is taken as the cubic fluorite", "condition": "on its own relaxed lattice", "wall": "180° wall on (010), with the tetragonal pattern reversed and the polar layers in register, which is locally Pbca", "domains": "B is A under the operation (a,b,−c) about a cation's site of the cubic fluorite. The tetragonal pattern is the oxygen columns' alternating shift along a.", "route": "As the wall moves, the threefold oxygens pass through the cations' plane, into the next tetrahedron along c. A layer that is half switched shears towards the monoclinic phase, and isn't counted as a form of this wall.", "defect": "Al in place of Hf paired with a vacancy of O, with a charge of +1", "site": "at (0, 0, 0) and (−0.25, −0.25, −0.25) of the non-polar parent's cell. The oxygen's site has 3 cation neighbours in A and 3 in B", "method": "Plane-wave PAW DFT at 0 K, with no applied field and no zero-point energy, in our DFT code, whose builds are named with the runs below. The main method is r²SCAN+rVV10, on whose forces the structures were relaxed. The periodic cell has 168 sites and two walls, and is 35 Å long. Its vectors are held at the clean cell's, midway through a step. The defect repeats every 7.3 Å along the wall, one to 53 Å², and every energy is for that area. A uniform background balances its charge, with no correction. Its images make a charged sheet, whose field can attract a wall that is more polarisable than a domain. One wall was put at 4 places, 5.0 Å apart. At each, the defect began on its own site, wherever the switching had carried that, and its diffusion wasn't searched. Deep in a domain the defect lies 11.9 Å or more from either wall. Each time DFT relaxed it, the learned potential PET-MAD then relaxed 11 shaken copies, and DFT tried the lowest other forms that it found, and those from the wall's other places, if any. PET-MAD also relaxed up to 25 starts each time with one nearby oxygen moved by about 1 Å. DFT tried up to three low forms from those, and any like forms from the other places, short of a hop, which lowered none of the structures. Switching carries one part of the defect along, and a wall that leaves it behind wasn't calculated. A wall's stated distance leaves out any slide or lean of under a fifth of a step. At its lowest place, the host's moves and any empty site count from a clean cell whose wall lies only about there, which can shift them by 0.1 Å or more. A climbing elastic band joins each place to the next. It began on the clean wall's path, and on another too where PET-MAD found a lower one from other orders of the moving rows. The values in r²SCAN, PBEsol, LDA and HSE06 are single points on the main method's structures, stretched to each one's own lattice, which tend to agree better than separate relaxations would. Our DFT code's energies are on a shifted 2×2×1 k-mesh, at a cutoff of 540 eV (510 in HSE06). Its search for lower electronic states was on for each of those points, which were closed shells, without spin.", "numerical_checks": "For 55 cases in AlN, GaN and ZnO, a cell of 1.5 or 2 times the area, with longer columns, changed 54 bindings by 0.012 eV on average (7% of their mean size, and 0.15 eV at most, though some under 0.04 eV rose by half or more), and one by 0.22 eV, or 46% (GaN's N vacancy with a charge of +3, which took another form in the wider cell). But the barrier through the defect, less the clean wall's, fell in 46 of the 47 that have one, on average by about 100% of its mean size, and in nine enough to change its sign. For three defects in PbTiO₃, at 2.25 times the area, those two changes were 27% and 87%. For six at HfO₂'s Pbca wall, at twice the area, they were 7% and 104%, and for a charged vacancy the second changed sign. At another of HfO₂'s (010) walls three bindings fell by 8 to 38%, most for a charged vacancy that had held the wall partway through a step. So barriers, and such bindings, hold only for the cell that is named. Other walls of fluorites, and the niobates, hadn't been compared so. In 16 cases VASP's bindings on the same structures differed by 4% on average. Three times as many shaken copies changed none of 15 defects in AlN, HfO₂ and PbTiO₃ by over 1 meV, but shakes can miss a lower form altogether. Only fluorites can have had such starts, and the method says if they did. ", "series": ["The 180° wall on (010), with the tetragonal pattern reversed and the polar layers in register, which is locally Pbca, moving so that the threefold oxygens pass through the cations' plane, into the next tetrahedron along c, in HfO₂, on its own relaxed lattice, with a defect at (0, 0, 0) and (−0.25, −0.25, −0.25) of the non-polar parent's cell, in a supercell of 168 sites, changing the defect", "The 180° wall on (010), with the tetragonal pattern reversed and the polar layers in register, which is locally Pbca, moving so that the threefold oxygens pass through the cations' plane, into the next tetrahedron along c, with Al in place of a cation paired with a vacancy of O, with a charge of +1, at (0, 0, 0) and (−0.25, −0.25, −0.25) of the non-polar parent's cell, in a supercell of 168 sites, changing the crystal"], "lab_check": "No measured wall energy, barrier or binding energy was found for HfO₂ or ZrO₂, so these values are unchecked. Of the first twelve 180° walls calculated in Hf₀.₅Zr₀.₅O₂, the main method's lowest is the one that is locally Pbca, which is the one that has been imaged (PMC8814215). That is a weak test, since earlier calculations agree. A preprint's line scans find more La at two of HfO₂'s walls than in the domains (arXiv:2603.15041), and our mark, set beforehand, was that La paired with a vacancy binds by over 0.05 eV at more than half of the walls. It does so at four of the six that were calculated, one of them by only 0.07 eV, and the other two give no binding, since the vacancy hops. That too is weak, as it tests only a sign, and our rule for telling a hop was settled after those runs.", "doubts": ["Some of these results are doubtful; see the notes after them."], "frame": "The wall lies in the xy plane, with the domain A above it and B below, and a step moves it upwards, so that B grows. From the non-polar parent, A's cations are shifted against its anions towards +x, and B's towards −x, and at a 90° wall both towards +z as well. A row is a line of atoms along x.", "meanings": "The binding energy is how far the lowest of the wall's places lies below the defect deep in the domain that it prefers. It's about zero or negative for a defect that repels the wall. It's counted from the named site, and another may be far lower even in a domain. The highest climb is the largest rise from any place to a later one as the wall passes, where steps beyond those calculated are taken to have the clean barrier.", "binding_energy_eV": {"r²SCAN+rVV10": -0.068, "r²SCAN": -0.069, "PBEsol": -0.061, "LDA": -0.06, "HSE06": -0.069}, "energy_deep_in_B_less_that_deep_in_A_eV": {"r²SCAN+rVV10": 0.24, "r²SCAN": 0.232, "PBEsol": 0.18, "LDA": 0.166, "HSE06": 0.241}, "clean_wall's_barrier_eV": {"r²SCAN+rVV10": 0.826, "r²SCAN": 0.856, "PBEsol": 0.806, "LDA": 0.84, "HSE06": 0.93}, "barrier_of_the_step_through_the_defect_upwards_and_downwards_eV": {"r²SCAN+rVV10": [0.826, 0.89], "r²SCAN": [0.823, 0.901], "PBEsol": [0.76, 0.831], "LDA": [0.795, 0.898], "HSE06": [0.862, 0.971]}, "highest_climb_to_pass_the_defect_upwards_and_downwards_eV": {"r²SCAN+rVV10": [1.361, 1.125], "r²SCAN": [1.35, 1.122], "PBEsol": [1.213, 1.038], "LDA": [1.258, 1.098], "HSE06": [1.366, 1.127]}, "agreement": "The methods agree on the sign of the defect's binding energy to the wall, and span 13% of the largest value. The methods disagree on the sign of the barrier of the step through the defect, as the mean of its two directions, less the clean wall's, and span 144% of the largest value. The methods agree on the sign of the highest climb to pass the defect, in the harder direction, less the clean wall's barrier, and span 24% of the largest value.", "as_the_wall_passes": {"states": ["defect deep in A", "wall 8.1 Å below the pair's middle", "top of band 1", "wall 3.1 Å below the pair's middle", "top of band 2", "wall 1.9 Å above the pair's middle, in a changed form", "top of band 3", "wall 6.9 Å above the pair's middle, in a changed form", "defect deep in B, in a changed form"], "energies_eV": {"r²SCAN+rVV10": [0.0, 0.068, 1.361, 0.386, 1.212, 0.321, 1.09, 0.236, 0.24], "r²SCAN": [0.0, 0.069, 1.35, 0.388, 1.212, 0.31, 1.106, 0.228, 0.232], "PBEsol": [0.0, 0.061, 1.213, 0.316, 1.077, 0.246, 0.993, 0.174, 0.18], "LDA": [0.0, 0.06, 1.258, 0.331, 1.126, 0.228, 1.011, 0.16, 0.166], "HSE06": [0.0, 0.069, 1.366, 0.432, 1.294, 0.323, 1.186, 0.239, 0.241]}}, "in_r²SCAN+rVV10": {"clean_wall_energy_mJ_per_m2": -39, "single_domain": {"lattice_Å": {"a": 5.231, "b": 5.018, "c": 5.043}, "change_of_polarisation_as_the_wall_passes_by_Berry_phases_µC_per_cm2": 136.1}, "deep_in_A": {"Al in place of Hf": {"distances_to_the_nearest_counter_ions_Å": [1.83, 1.84, 1.85, 1.87, 2.41, 2.45, 2.75, 3.46], "Bader_charge": 2.59}, "a vacancy of O": {"distances_of_the_nearest_counter_ions_from_the_empty_site_Å": [2.16, 2.24, 2.42, 3.09]}, "from_the_first_part_to_the_second_Å": [-1.82, -1.87, -1.66], "furthest_move_of_a_host_atom": "O, by 0.92 Å"}, "deep_in_B": {"Al in place of Hf": {"distances_to_the_nearest_counter_ions_Å": [1.85, 1.85, 1.87, 1.9, 2.08, 2.9, 3.05, 3.11], "Bader_charge": 2.59}, "a vacancy of O": {"distances_of_the_nearest_counter_ions_from_the_empty_site_Å": [2.12, 2.22, 2.52, 3.28]}, "from_the_first_part_to_the_second_Å": [-3.0, -1.76, -2.04], "furthest_move_of_a_host_atom": "O, by 1.10 Å"}, "at_the_lowest_of_the_wall's_places": {"Al in place of Hf": {"distances_to_the_nearest_counter_ions_Å": [1.83, 1.84, 1.85, 1.87, 2.39, 2.47, 2.76, 3.46], "Bader_charge": 2.59}, "a vacancy of O": {"distances_of_the_nearest_counter_ions_from_the_empty_site_Å": [2.17, 2.26, 2.41, 3.1]}, "from_the_first_part_to_the_second_Å": [-1.84, -1.86, -1.67], "furthest_move_of_a_host_atom": "O, by 0.92 Å"}}, "from_the_last_filled_level_to_the_first_empty_one_on_the_k-mesh_deep_in_A_deep_in_B_and_at_the_lowest_place_eV": {"about": "The charged sheet bends the bands across this cell, which can narrow these by 1 eV or more, and in a squat cell its images can widen them. So they're neither the crystal's gap nor a lone defect's level.", "r²SCAN+rVV10": [4.3, 4.43, 4.27], "HSE06": [5.37, 5.51, 5.34], "with_the_walls_and_no_defect": {"r²SCAN+rVV10": 5.1, "HSE06": 6.25}}, "structure_in_r²SCAN+rVV10": {"about": "The atoms within 3.9 Å of the first-named part of the defect at the lowest of the wall's places, in Å from it.", "atoms": ["Al 0.000 0.000 0.000", "O 0.867 -0.795 -1.398", "O -1.221 0.931 -1.013", "O -1.196 -1.172 0.787", "O 1.207 1.002 1.013", "O 1.370 -1.592 1.142", "O -1.293 1.454 1.516", "O 1.431 1.836 -1.478", "Hf 2.441 -0.135 2.399", "Hf -2.335 2.511 0.091", "Hf 0.009 -2.484 2.376", "Hf -2.480 -0.147 2.377", "Hf 2.464 2.420 0.129", "O 0.641 -0.665 3.334", "Hf 2.435 0.127 -2.499", "Hf -2.518 0.303 -2.499", "Hf 0.119 -2.460 -2.623", "O -1.201 -0.938 -3.445", "Hf -0.075 2.829 2.494", "Hf -2.579 -2.812 0.129", "Hf 2.709 -2.720 0.091"]}, "notes_on_the_results": {"doubts": ["Deep in A the defect shifted 1 of the rows beside it by over a third of a reversal.", "In 3 of the 6 relaxed structures, which are marked below, a host atom lies over 1 Å from its place in the clean cell, so the defect has changed its form there. Any value that rests on them includes that change, which in so narrow a cell can take in a whole layer of oxygen. Such a layer can be half reversed, so the wall's stated distances are then only nominal, a lower form at one place may have been refused as another's, and one step's barrier isn't like for like with other defects'.", "Beside the wall the search also found a form that is 0.55 eV under the lowest place in r²SCAN+rVV10. It isn't counted, since an atom had hopped or too much of the host had moved."]}, "run_times": ["r²SCAN+rVV10 relaxation of the unit cell in our DFT code, with starts or steps proposed by the learned potential PET-MAD, and its Berry phases (12 atoms): 73 s on 8 vCPUs (AMD EPYC).", "r²SCAN+rVV10 relaxations and elastic bands of a clean wall in our DFT code, with starts or steps proposed by the learned potential PET-MAD (84 atoms): 2,595 s on 8 vCPUs (AMD EPYC).", "r²SCAN+rVV10 single points in our DFT code, with a search for lower electronic states, 2 runs (84 to 168 atoms): 558 to 1,245 s each on 8 vCPUs (AMD EPYC).", "r²SCAN+rVV10 relaxations and elastic bands of the clean wall in the defect's cell, in our DFT code, with starts or steps proposed by the learned potential PET-MAD (168 atoms): 2,444 s on 16 vCPUs (AMD EPYC).", "r²SCAN+rVV10 relaxations of the defect with the wall at one place, in our DFT code, with starts or steps proposed by the learned potential PET-MAD, 6 runs (167 atoms): 288 to 497 s each on 16 vCPUs (AMD EPYC).", "r²SCAN+rVV10 relaxations in our DFT code, where the defect's forms at the wall's places differed, from each other's, 2 runs (167 atoms): 1,820 to 1,914 s each on 16 vCPUs (AMD EPYC).", "a search by the learned potential PET-MAD for forms of the defect with one anion moved far, and r²SCAN+rVV10 relaxations in our DFT code of any low ones, 6 runs (167 atoms): 239 to 606 s each on 16 vCPUs (AMD EPYC, Intel Xeon).", "r²SCAN+rVV10 elastic bands of one step of the wall, in our DFT code, with starts or steps proposed by the learned potential PET-MAD, 3 runs (167 atoms): 2,362 to 5,832 s each on 16 vCPUs (AMD EPYC 9755).", "r²SCAN relaxation of the unit cell in our DFT code, with starts or steps proposed by the learned potential PET-MAD, and its Berry phases (12 atoms): 61 s on 8 vCPUs (AMD EPYC).", "r²SCAN single points in our DFT code, with a search for lower electronic states (168 atoms): 1,211 s on 8 vCPUs (AMD EPYC).", "PBEsol relaxation of the unit cell in our DFT code, with starts or steps proposed by the learned potential PET-MAD, and its Berry phases (12 atoms): 63 s on 8 vCPUs (AMD EPYC).", "PBEsol single points in our DFT code, with a search for lower electronic states (168 atoms): 417 s on 8 vCPUs (AMD EPYC).", "LDA relaxation of the unit cell in our DFT code, with starts or steps proposed by the learned potential PET-MAD, and its Berry phases (12 atoms): 55 s on 8 vCPUs (AMD EPYC).", "LDA single points in our DFT code, with a search for lower electronic states (168 atoms): 275 s on 8 vCPUs (AMD EPYC).", "HSE06 relaxation of the unit cell in our DFT code, with starts or steps proposed by the learned potential PET-MAD (12 atoms): 63 s on 8 vCPUs (AMD EPYC).", "HSE06 single points in our DFT code, with a search for lower electronic states (168 atoms): 107 s on one H200.", "r²SCAN+rVV10 single points in our DFT code, with a search for lower electronic states (167 atoms): 2,070 s on 16 vCPUs (Intel Xeon).", "r²SCAN single points in our DFT code, with a search for lower electronic states (167 atoms): 3,214 s on 16 vCPUs (Intel Xeon).", "PBEsol single points in our DFT code, with a search for lower electronic states (167 atoms): 522 s on 16 vCPUs (Intel Xeon).", "LDA single points in our DFT code, with a search for lower electronic states (167 atoms): 411 s on 16 vCPUs (AMD EPYC).", "HSE06 single points in our DFT code, with a search for lower electronic states (167 atoms): 197 s on one H100."]}